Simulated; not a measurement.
{"formula": "ScF3", "space_group": "P6/mmm", "property": "Seebeck coefficient against doping and temperature", "of": {"carriers": "holes"}, "method": {"name": "Boltzmann equation at a constant relaxation time, on HSE06's bands with spin–orbit coupling, as our own script fitted them to its levels and r²SCAN's", "program": "The DFT code and BoltzTraP2 26.3.1", "known_error": "In our only tests with gaps over 1 eV in r²SCAN, on three oxides and TiCoSb, whose gaps reach 2.2 eV, it fell short of all 14 measured coefficients, typically by a third."}, "notes": ["BoltzTraP2 interpolated the bands from 90 k-points that symmetry leaves distinct, and misses further points near the edges by about 2 meV.", "Each mass is that of one parabolic band with as many holes and the same conductivity or Seebeck coefficient.", "The values without an axis are for grains of all orientations side by side.", "While one sign of carrier conducts, the coefficient depends on how the relaxation time changes with energy, and not on its length. The second set of values has scattering in proportion to the density of states, which in doped crystals missed measurements by more, nearly always falling short, and sometimes had the wrong sign.", "Doping only moves the Fermi level in the static crystal's bands, which is crude at 10²¹ per cm³. Phonon drag and polarons are left out, and whether the crystal can be so doped or so heated isn't calculated.", "The remaining notes are on the crystal's structure and ground state.", "A real form can lie above another if it is made at high pressure or temperature. DFT can also misrank two forms, as r²SCAN puts rutile above anatase, and hcp Co above bcc.", "The gap of a halide in r²SCAN is typically 25 to 35% too narrow, by our tests."], "caution": "Some of these results are doubtful; see the notes after them.", "structure": {"cell": {"a": 7.832, "c": 4.031}, "sites": [["Sc", "3f", 0.5, 0, 0], ["F", "3g", 0.5, 0, 0.5], ["F", "6l", 0.2141, 0.4282, 0]], "relaxed_in": "r²SCAN", "starting_structure": "a measured one from the Crystallography Open Database"}, "values": {"net_doping_per_cm3": [1e+18, 1e+19, 1e+20, 1e+21], "seebeck_coefficient_microvolt_per_K": {"300 K": [775, 577, 379, 184], "600 K": [834, 636, 438, 239], "900 K": [868, 670, 472, 273]}, "seebeck_coefficient_with_scattering_by_density_of_states_microvolt_per_K": {"300 K": [748, 550, 354, 172], "600 K": [818, 620, 422, 224], "900 K": [844, 646, 448, 248]}, "seebeck_coefficient_by_axis_microvolt_per_K": {"a": {"300 K": [774, 576, 378, 184], "600 K": [834, 636, 438, 239], "900 K": [873, 675, 477, 279]}, "c": {"300 K": [775, 577, 379, 184], "600 K": [834, 636, 438, 239], "900 K": [866, 667, 469, 270]}}, "conductivity_over_relaxation_time_1e18_per_ohm_m_s": {"300 K": [0.0064, 0.064, 0.64, 6.3], "600 K": [0.0061, 0.061, 0.61, 6.0], "900 K": [0.0055, 0.055, 0.55, 5.4]}, "conductivity_over_relaxation_time_by_axis_1e18_per_ohm_m_s": {"a": {"300 K": [0.0035, 0.035, 0.35, 3.5], "600 K": [0.0034, 0.034, 0.33, 3.3], "900 K": [0.003, 0.03, 0.3, 3.0]}, "c": {"300 K": [0.012, 0.12, 1.2, 12], "600 K": [0.012, 0.12, 1.2, 11], "900 K": [0.01, 0.1, 1.0, 10]}}, "fermi_level_below_the_valence_band_top_eV": {"300 K": [-0.17, -0.11, -0.05, 0.02], "600 K": [-0.39, -0.27, -0.15, -0.02], "900 K": [-0.62, -0.45, -0.27, -0.08]}, "conductivity_mass_in_electron_masses": {"300 K": [4.4, 4.4, 4.4, 4.4], "600 K": [4.6, 4.6, 4.6, 4.7], "900 K": [5.1, 5.1, 5.1, 5.2]}, "seebeck_mass_in_electron_masses": {"300 K": [8.8, 8.8, 8.8, 8.3], "600 K": [7.0, 7.0, 7.0, 6.7], "900 K": [6.1, 6.1, 6.1, 5.9]}, "highest_power_factor_over_relaxation_time_1e10_W_per_m_K2_s": {"300 K": 21, "600 K": 35, "900 K": 40}, "doping_at_that_power_factor_per_cm3": {"300 K": 1e+21, "600 K": 1e+21, "900 K": 1e+21}, "seebeck_coefficient_at_that_power_factor_microvolt_per_K": {"300 K": 184, "600 K": 239, "900 K": 273}, "gap_of_these_bands_eV": 8.79}, "ground_state": {"method": "r²SCAN", "program": "dft", "energy_above_hull_meV_per_atom": 9, "magnetic_order": "none"}, "notes_on_the_results": {"notes": ["The bands are r²SCAN's, corrected by a fit to HSE06's own levels at 39 k-points. Near the edges the fit misses a point that is left out of it by about 2 meV, on average.", "The bands have a gap of 8.79 eV, against a gap of 6.99 eV in r²SCAN with spin–orbit coupling.", "Within 0.3 eV of their top, the valence bands have maxima at A (one valley) and at A (one valley, shared by 2 bands, 0.02 eV lower). Valleys with a barrier of under 15 meV between them count as one.", "The highest power factor is sought among the dopings of 10¹⁷ to 10²¹ per cm³ that give the coefficient the carriers' own sign, and leave the Fermi level within 0.5 eV of the gap. At 300, 600 and 900 K it is still rising at one of those limits.", "The remaining notes are on the crystal's structure and ground state.", "The crystal lies 9 meV per atom above another structure of this formula, a measured one (COD 4127282) in space group Pm-3m."]}, "run_times": {"this_property": ["r²SCAN+SOC single point with band energies, 4 runs (12 atoms, 54 k-points): from 7 s (bands at 9 k-points) to 17 s (bands at 84 k-points) on 16 vCPUs (AMD EPYC), summing to 47 s.", "Gaussian-process model of a hybrid's correction to the bands, 3 runs: 1 to 2 s each on 4 vCPUs (AMD EPYC), summing to 4 s.", "HSE06+SOC single point with band energies, 2 runs (12 atoms, 36 k-points, light settings): 1.7 min (bands at 12 k-points) and 2.1 min (bands at 18 k-points) on 16 vCPUs (AMD EPYC).", "BoltzTraP2, band interpolation and Boltzmann transport (12 atoms, 25 bands, 90 irreducible k-points): 9 s on 4 vCPUs (AMD EPYC).", "BoltzTraP2, band interpolation and search for valleys (12 atoms, 25 bands, 90 irreducible k-points): 3 s on 4 vCPUs (AMD EPYC).", "Together these used 75 vCPU-minutes."]}}